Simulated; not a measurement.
{"material": "amorphous SiO₂/largely crystalline HfO₂ with an oxide layer of W, at 10.9×10¹⁴ cations/cm²", "family": "thinner and thicker dipole layers between amorphous silica and largely crystalline hafnia", "design": {"dopant": "W", "codopant": null, "share": 50, "cations": 12}, "added_cations_1e14_per_cm2": {"W": 10.88}, "method": "Learned potentials made this structure. NEP89 quenched the two films, and PET-MAD relaxed them, and then, with every mass set to 25 u, melted the middle of the stack at 5000 K, held it at 3200 K for 4.5 ps, cooled it to 1400 K in 9 ps and then to 100 K, and relaxed it. r²SCAN at 500 eV (PAW, Γ point, dipole correction) then relaxed it for up to 12 steps, towards 0.12 eV/Å. Atoms tagged 0 stayed where the potentials put them, and those tagged 2 moved as one body. The undoped stacks' and crystalline oxides' values were calculated beforehand in the DFT code, with the same PAW files. A threshold shift is the vacuum step of a blank, which is the same stack with a layer of HfO₂, less this stack's. Each film's order is measured by the strongest Bragg peak of its outermost 12 cations, which is 1 in a perfect crystal. With only that many atoms, even a glass has a sizeable peak by chance. They are mostly atoms that are held during the melt, so either film can be less ordered nearer the layer. A cell counts only if a chain of bonds to oxygen joins the silica to the hafnia. By our own rule, a bond is within 1.25 times the sum of two covalent radii, or 3.1 Å for Ag, Cd, Hg, Tl, Pb, Bi and Po. This test wasn't applied to the blank's cells, or to those of the check against measurements. The blank's layer has as many cations as this one. What HSE06 adds to the blank is taken from a blank with eight.", "check_against_measurements": "At this dose the method failed its check. With La, Al and Y, mean shifts from the blank were 0.37 V off, where predicting no shift gives 0.29, though the three came out in the measured order. From the stack with no layer, which wasn't the check's zero, they were 0.20 V off. The measured values were interpolated or scaled from other doses, and the other elements and quantities are unchecked at this one. No measured shift was compared for W.", "limits": "There is no silicon channel, gate metal or fixed charge, and the layer was put at the interface by hand. The potentials have no explicit long-range electrostatics. PET-MAD's energies favour large dipoles more than r²SCAN's do, so it probably exaggerates differences between layers. The slab's free faces can set its gap. The melt's height is fixed by an assumed volume for each oxide, which the added thickness mostly repeats.", "zero_of_the_shifts": "The blank only adds HfO₂ to HfO₂, which should shift nothing, yet its vacuum step lies 0.41 ± 0.05 V from that of the stack with no layer, for an unknown cause. So the zero of these shifts is unsure by about that much, and those from the blank were mostly more negative than the measured ones. This layer's mean shift is negative from the blank and positive from the stack with no layer, so the calculation doesn't show which way it moves a threshold.", "threshold_shift_of_all_cells_V": {"mean": -0.392, "standard_error": 0.086, "cells": 108, "mean_from_the_stack_with_no_layer": 0.01}, "r2SCAN": {"vacuum_step_hafnia_less_silica_eV": -0.17, "slab_gap_eV": 1.552, "highest_filled_state_shares": {"O": 0.96, "Si": 0.0, "Hf": 0.04, "W": 0.0}, "lowest_empty_state_shares": {"O": 0.38, "Si": 0.0, "Hf": 0.03, "W": 0.59}, "threshold_shift_V": -1.661, "largest_force_left_eV_per_angstrom": 0.316, "dopants": {"W": {"effective_coordination_number": 4.19, "oxygen_bond_angstrom": 1.81, "share_of_its_oxygens_on_Si": 0.0, "share_of_its_oxygens_on_Hf": 0.58}}, "strongest_Bragg_peak_of_the_outermost": {"Hf": 1.0, "Si": 0.69}, "fewest_bonds_to_cut_to_part_the_films": 1, "Si_O_Si_bridges": 48, "oxygens_on_one_Si": 0, "O_O_bonds": 0}, "structure_from_the_learned_potentials": {"cell_angstrom": [10.5, 10.5, 33.0], "elements": "O Si O Si O O O Si Si Si Si O O O O O O O Si O O O O O O O O Si Si O O O Si Si Si Si O O O O O Si O Si Si O O Si O O O Si Si Si O O Si O O O O O O O O O O Si Si O O Si O O O Hf Hf O O O O Hf Hf O O Hf O O O Hf Hf O Hf O O O O O O Hf Hf Hf O Hf Hf O O O O O O O O O Hf Hf Hf O O O O Hf Hf O O O Hf O O Hf O Hf Hf O Hf O O O O Hf O O O O O O O O W W O O O W O O W W O W O O O O W O W O O W O O O O O O O O O O O W O O O O W O W O O O", "tags": "000111001000100001110011001000101100001100001110000111111100111110111110122111221122221221111121112222111211111111122221222222111121212122122222111111111111111111111111111111111111111111111111", "positions_angstrom": [[5.39, 8.342, 5.805], [2.246, 3.444, 5.889], [2.34, 6.485, 7.873], [2.399, 8.983, 11.466], [9.037, 5.304, 10.621], [9.123, 6.455, 16.394], [1.194, 2.421, 5.171], [0.856, 8.887, 6.388], [7.719, 4.601, 10.021], [4.861, 2.137, 6.504], [2.404, 6.354, 6.244], [0.125, 1.775, 7.496], [9.758, 9.203, 10.167], [1.341, 10.381, 5.95], [5.27, 7.155, 8.121], [6.27, 3.005, 6.516], [5.158, 4.375, 8.364], [3.101, 3.917, 9.745], [1.719, 1.333, 11.048], [5.587, 6.709, 12.611], [3.773, 2.955, 5.596], [7.704, 4.504, 8.399], [8.783, 9.866, 12.465], [3.834, 4.912, 11.966], [3.962, 6.274, 5.875], [1.108, 8.76, 7.985], [2.413, 8.056, 10.129], [6.443, 4.4, 7.368], [5.823, 9.786, 6.419], [7.312, 9.922, 5.83], [7.382, 10.264, 10.316], [1.628, 7.661, 5.649], [5.423, 5.232, 11.975], [6.429, 2.605, 11.455], [0.986, 2.712, 8.476], [5.941, 8.342, 8.976], [6.418, 5.698, 6.376], [5.719, 9.681, 8.047], [2.699, 0.05, 11.169], [0.908, 8.925, 12.145], [4.353, 1.982, 8.055], [0.433, 1.247, 5.993], [5.031, 0.62, 5.945], [8.786, 10.09, 6.383], [10.179, 9.852, 11.609], [5.321, 8.328, 10.458], [3.605, 8.441, 12.402], [1.553, 7.498, 8.887], [9.752, 8.802, 6.12], [9.444, 0.815, 5.531], [1.853, 4.984, 5.554], [2.587, 4.128, 11.263], [0.073, 5.205, 10.102], [5.165, 8.191, 12.068], [0.197, 0.862, 11.347], [2.193, 2.669, 11.86], [7.308, 10.285, 11.931], [5.154, 2.57, 10.475], [0.121, 3.906, 9.124], [8.699, 10.322, 7.998], [7.568, 8.104, 9.012], [6.345, 5.295, 10.625], [6.081, 3.798, 12.65], [0.298, 6.623, 9.389], [1.718, 1.723, 9.492], [2.088, 3.343, 7.488], [1.236, 5.032, 11.24], [8.416, 9.462, 9.32], [4.404, 3.18, 9.14], [7.71, 3.088, 10.623], [6.776, 1.273, 12.251], [5.295, 6.881, 6.519], [8.402, 1.351, 18.117], [7.693, 0.523, 27.824], [7.364, 9.273, 26.011], [2.012, 4.312, 22.435], [5.191, 9.201, 23.619], [9.31, 1.528, 22.087], [10.133, 0.528, 27.774], [4.836, 9.279, 25.815], [3.431, 8.907, 22.932], [10.24, 2.425, 23.66], [1.002, 4.023, 26.3], [2.442, 4.021, 27.826], [4.883, 7.527, 27.773], [8.838, 5.773, 27.4], [6.746, 0.491, 19.886], [7.692, 4.023, 27.829], [2.115, 2.273, 26.012], [5.167, 2.31, 23.569], [1.911, 7.771, 22.457], [5.877, 0.517, 24.206], [6.185, 10.109, 15.462], [6.513, 6.394, 17.504], [2.442, 0.522, 27.826], [0.486, 1.838, 19.263], [2.688, 0.981, 17.999], [0.4, 0.558, 24.178], [7.365, 2.274, 26.013], [3.587, 5.772, 27.401], [3.588, 9.271, 27.4], [6.252, 4.024, 26.301], [7.042, 8.188, 15.348], [4.876, 5.599, 23.611], [6.181, 7.434, 20.756], [2.114, 9.273, 26.012], [9.149, 10.312, 20.195], [5.824, 7.416, 24.168], [0.43, 6.326, 18.533], [5.573, 5.951, 21.851], [4.066, 1.164, 22.126], [0.993, 3.934, 24.129], [8.963, 7.123, 23.489], [7.318, 3.579, 19.494], [0.477, 0.717, 21.0], [1.001, 0.523, 26.301], [8.838, 2.273, 27.402], [10.133, 4.028, 27.77], [10.087, 2.28, 25.816], [3.78, 3.717, 23.108], [7.693, 7.523, 27.826], [1.002, 7.523, 26.298], [8.838, 9.273, 27.4], [2.442, 7.521, 27.824], [10.086, 9.282, 25.814], [10.086, 5.782, 25.815], [9.96, 9.199, 23.79], [4.541, 2.569, 19.698], [6.094, 4.016, 24.153], [0.24, 7.69, 16.962], [2.115, 5.771, 26.012], [7.755, 0.36, 21.732], [6.252, 7.523, 26.3], [1.993, 4.676, 20.377], [6.251, 0.522, 26.3], [2.028, 7.311, 15.879], [7.365, 5.772, 26.014], [10.133, 7.528, 27.771], [0.935, 7.791, 24.186], [3.587, 2.272, 27.402], [4.837, 2.278, 25.818], [4.882, 4.027, 27.773], [4.883, 0.524, 27.772], [4.836, 5.781, 25.816], [6.213, 9.311, 12.681], [4.474, 7.803, 19.866], [9.368, 9.161, 17.669], [4.299, 10.288, 19.707], [6.694, 3.351, 14.742], [2.968, 8.878, 19.371], [6.748, 10.056, 17.336], [0.16, 0.719, 13.877], [8.183, 9.83, 23.324], [3.786, 1.932, 15.127], [9.858, 4.46, 20.43], [1.992, 10.22, 20.183], [8.016, 9.87, 18.666], [9.204, 5.806, 22.348], [2.014, 10.086, 15.58], [3.082, 8.781, 16.056], [6.728, 5.341, 14.841], [4.629, 3.552, 14.952], [6.415, 1.89, 21.951], [4.519, 0.65, 16.202], [5.026, 1.187, 20.56], [9.67, 3.912, 17.881], [8.088, 3.085, 18.066], [10.285, 8.689, 15.214], [3.615, 1.222, 13.588], [1.37, 1.967, 17.635], [2.079, 7.678, 20.383], [2.161, 2.367, 15.793], [6.991, 3.405, 16.603], [1.633, 8.747, 17.981], [0.517, 6.02, 22.131], [0.476, 9.357, 22.06], [1.72, 3.763, 17.94], [8.957, 4.201, 23.118], [7.401, 8.355, 19.321], [6.196, 1.592, 14.705], [8.081, 6.385, 21.068], [0.61, 4.699, 19.227], [0.013, 1.098, 16.664], [3.999, 8.748, 17.624], [6.185, 9.133, 21.816], [8.276, 3.2, 14.118], [7.358, 6.582, 16.027], [4.523, 8.827, 14.969], [10.02, 10.478, 15.261], [1.167, 2.377, 22.082], [8.24, 0.111, 15.14], [2.977, 6.092, 22.993]]}, "structure_after_r2SCAN": {"cell_angstrom": [10.5, 10.5, 33.0], "elements": "O Si O Si O O O Si Si Si Si O O O O O O O Si O O O O O O O O Si Si O O O Si Si Si Si O O O O O Si O Si Si O O Si O O O Si Si Si O O Si O O O O O O O O O O Si Si O O Si O O O Hf Hf O O O O Hf Hf O O Hf O O O Hf Hf O Hf O O O O O O Hf Hf Hf O Hf Hf O O O O O O O O O Hf Hf Hf O O O O Hf Hf O O O Hf O O Hf O Hf Hf O Hf O O O O Hf O O O O O O O O W W O O O W O O W W O W O O O O W O W O O W O O O O O O O O O O O W O O O O W O W O O O", "tags": "000111001000100001110011001000101100001100001110000111111100111110111110122111221122221221111121112222111211111111122221222222111121212122122222111111111111111111111111111111111111111111111111", "positions_angstrom": [[5.39, 8.342, 5.805], [2.246, 3.444, 5.889], [2.34, 6.485, 7.873], [2.383, 8.983, 11.509], [9.042, 5.298, 10.615], [9.133, 6.549, 17.106], [1.194, 2.421, 5.171], [0.856, 8.887, 6.388], [7.717, 4.589, 10.034], [4.861, 2.137, 6.504], [2.404, 6.354, 6.244], [0.125, 1.775, 7.496], [9.762, 9.349, 10.244], [1.341, 10.381, 5.95], [5.27, 7.155, 8.121], [6.27, 3.005, 6.516], [5.158, 4.375, 8.364], [3.096, 3.88, 9.737], [1.728, 1.357, 11.131], [5.596, 6.715, 12.632], [3.773, 2.955, 5.596], [7.704, 4.504, 8.399], [8.764, 9.972, 12.57], [3.838, 4.965, 11.926], [3.962, 6.274, 5.875], [1.108, 8.76, 7.985], [2.375, 8.07, 10.155], [6.443, 4.4, 7.368], [5.823, 9.786, 6.419], [7.312, 9.922, 5.83], [7.392, 10.365, 10.37], [1.628, 7.661, 5.649], [5.438, 5.244, 11.98], [6.411, 2.648, 11.54], [0.986, 2.712, 8.476], [5.941, 8.342, 8.976], [6.418, 5.698, 6.376], [5.719, 9.681, 8.047], [2.691, 0.055, 11.214], [0.894, 8.938, 12.201], [4.353, 1.982, 8.055], [0.433, 1.247, 5.993], [5.031, 0.62, 5.945], [8.786, 10.09, 6.383], [10.167, 9.918, 11.734], [5.275, 8.302, 10.433], [3.614, 8.448, 12.426], [1.553, 7.498, 8.887], [9.752, 8.802, 6.12], [9.444, 0.815, 5.531], [1.853, 4.984, 5.554], [2.614, 4.132, 11.262], [0.075, 5.198, 10.105], [5.17, 8.183, 12.049], [0.246, 0.925, 11.616], [2.301, 2.671, 11.906], [7.282, 10.339, 11.994], [5.17, 2.584, 10.495], [0.121, 3.906, 9.124], [8.699, 10.322, 7.998], [7.573, 8.172, 9.083], [6.36, 5.318, 10.624], [6.05, 3.846, 12.685], [0.302, 6.62, 9.392], [1.614, 1.721, 9.566], [2.088, 3.343, 7.488], [1.238, 5.0, 11.234], [8.411, 9.548, 9.381], [4.427, 3.172, 9.157], [7.695, 3.092, 10.674], [6.694, 1.303, 12.348], [5.295, 6.881, 6.519], [8.441, 1.349, 18.896], [7.454, 0.588, 28.812], [7.126, 9.338, 26.998], [1.836, 4.377, 23.446], [5.071, 9.256, 24.595], [9.179, 1.551, 23.031], [9.895, 0.593, 28.761], [4.597, 9.344, 26.802], [3.291, 8.978, 23.945], [10.049, 2.493, 24.622], [0.763, 4.088, 27.287], [2.203, 4.087, 28.813], [4.644, 7.592, 28.76], [8.6, 5.838, 28.387], [6.69, 0.558, 20.732], [7.454, 4.088, 28.816], [1.876, 2.338, 26.999], [5.01, 2.379, 24.499], [1.76, 7.866, 23.475], [5.661, 0.594, 25.179], [6.422, 10.24, 16.174], [6.386, 6.547, 17.718], [2.204, 0.587, 28.813], [0.543, 1.794, 20.086], [2.738, 1.017, 18.779], [0.202, 0.628, 25.161], [7.126, 2.339, 27.0], [3.348, 5.837, 28.388], [3.349, 9.336, 28.387], [6.013, 4.089, 27.288], [7.224, 8.339, 15.705], [4.668, 5.681, 24.614], [6.011, 7.502, 21.663], [1.876, 9.338, 26.999], [9.08, 10.376, 21.079], [5.653, 7.471, 25.164], [0.379, 6.326, 19.378], [5.322, 6.125, 22.838], [3.941, 1.341, 22.966], [0.784, 3.993, 25.106], [8.728, 7.204, 24.498], [7.283, 3.802, 19.6], [0.374, 0.768, 21.947], [0.762, 0.588, 27.288], [8.6, 2.338, 28.389], [9.895, 4.093, 28.757], [9.849, 2.345, 26.803], [3.593, 3.789, 24.107], [7.454, 7.588, 28.812], [0.764, 7.588, 27.285], [8.599, 9.338, 28.388], [2.204, 7.586, 28.811], [9.848, 9.347, 26.801], [9.847, 5.847, 26.802], [9.777, 9.296, 24.774], [4.534, 2.628, 20.519], [5.899, 4.088, 25.106], [0.239, 7.741, 17.879], [1.876, 5.837, 26.998], [7.65, 0.384, 22.618], [6.013, 7.588, 27.287], [1.918, 4.803, 21.393], [6.013, 0.587, 27.286], [2.126, 7.471, 16.782], [7.126, 5.837, 27.001], [9.895, 7.593, 28.758], [0.711, 7.866, 25.152], [3.349, 2.337, 28.389], [4.598, 2.344, 26.804], [4.644, 4.092, 28.76], [4.644, 0.59, 28.759], [4.597, 5.847, 26.803], [6.224, 9.277, 12.625], [4.384, 7.836, 20.59], [9.352, 9.126, 18.638], [4.208, 10.333, 20.675], [6.947, 3.332, 14.998], [2.848, 8.945, 20.319], [6.826, 10.026, 18.071], [0.238, 0.544, 14.397], [7.986, 9.867, 24.24], [3.941, 2.184, 15.809], [9.788, 4.353, 21.133], [1.912, 10.3, 21.146], [7.975, 9.896, 19.541], [8.999, 5.91, 23.353], [2.056, 10.217, 16.382], [3.192, 8.93, 16.802], [7.095, 5.349, 15.231], [4.97, 3.66, 15.329], [6.321, 1.901, 22.885], [4.833, 0.973, 16.828], [4.964, 1.265, 21.441], [9.953, 3.791, 18.574], [8.31, 3.062, 18.473], [10.39, 8.782, 16.134], [3.469, 1.409, 14.366], [1.45, 2.075, 18.524], [2.039, 7.775, 21.424], [2.483, 2.681, 16.713], [7.608, 3.256, 16.751], [1.508, 8.743, 19.029], [0.283, 6.089, 23.045], [0.337, 9.462, 23.042], [1.928, 3.804, 18.979], [8.787, 4.249, 24.023], [7.275, 8.429, 20.219], [6.506, 1.57, 15.019], [7.906, 6.41, 22.01], [0.649, 4.723, 20.128], [0.201, 1.384, 17.272], [3.856, 9.076, 18.436], [5.997, 9.181, 22.725], [8.318, 3.29, 13.98], [7.469, 6.703, 16.41], [4.673, 9.025, 15.756], [10.29, 10.576, 15.963], [0.997, 2.448, 23.034], [8.494, 0.248, 15.991], [2.752, 6.157, 24.027]]}, "notes_on_the_results": {"note": "This is one small cell. Its step scatters from cell to cell by 0.6 to 1.2 V, depending on the layer, so only the mean of many is a prediction. A state's shares are as the DFT code divides it among the atoms, and another division would give other shares. In 25 of the 108 cells in the mean, cutting 3 bonds or fewer would part the two films. The other 83 have a mean shift of −0.36 ± 0.10 V."}, "run_times": ["melt and quench of 2 cells with the learned potential PET-MAD, 64 runs (192 atoms): 2,823 to 6,207 s each on 4 vCPUs (AMD EPYC, Intel Xeon).", "r²SCAN relaxation, 128 runs (192 atoms): 179 to 1,510 s each on 16 vCPUs (AMD EPYC, Intel Xeon).", "HSE06 single point, 4 runs (192 atoms): 663 to 1,367 s each on 16 vCPUs (AMD EPYC, Intel Xeon)."]}